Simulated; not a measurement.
{"step": "cyclo[CH2CH2CH2CHCH]* → cyclo[CH2CH2CHCHCH]* + H*", "face": "Mo(111)", "about": "Part of a network of reactions for the thermal atomic layer deposition of Mo on itself. The slab was cut from the crystal at rev-vdW-DF2's lattice (a = 3.149 Å), and is 9.7 Å thick, with its lowest 50% of atoms held. In rev-vdW-DF2 its surface energy is 8% above that of the lowest face that was tried, (110). In rev-vdW-DF2's tests of this slab with Cl, CO and an adatom, a finer k-mesh than the energies' moved an energy of adsorption by up to 0.03 eV (1.5%), a wider cell (where the site was the same) by 0.010 eV (0.6%), and more held layers by 0.06 eV (3.7%), where the percentages are of those energies' mean size.", "method": "Plane-wave PAW DFT in our DFT code. rev-vdW-DF2 made the structures and vibrations, from starts that learned potentials proposed, and r²SCAN+rVV10, optB88-vdW and RPBE are single points on those structures. optB88-vdW is close kin to rev-vdW-DF2, so their agreement shows little, and RPBE has no dispersion, so it binds large fragments too weakly. A star marks what is adsorbed. Each fragment is alone in its cell on a clean face, where a film that grows is crowded and rough. Energies are electronic, with no zero-point energy unless they say so. The slab is Mo84, with its lowest 42 atoms held, in a cell of 1.20 nm² by 27.5 Å, with a dipole correction. Its k-mesh is 2×2 shifted for structures and 3×3 shifted for energies, which are extrapolated from a Gaussian smearing of 0.2 eV. Each energy had a search for lower electronic states. rev-vdW-DF2's also tested for a magnet, and the other methods have spin only where it found one. Wavenumbers are with the slab held still, so by the reduced mass the stretch of a bond to one of its atoms is too low, by up to about half where that atom is much the lighter. Reactants and products are each at their lowest found, and apart, from runs that aren't among those timed here. Free molecules and solids were relaxed in rev-vdW-DF2 too, in cells and meshes of their own, and each method has one cutoff for them and the slab. Atoms count as bonded within 1.22 times the sum of their covalent radii plus 0.1 Å, and hollows of different stacking aren't told apart.", "search": "The learned potential PET-MAD began 18 scans and 40 guesses with the bonds half made, and refined the lowest, which it also tried at 24 other places. Another learned potential climbed from 32 copies of the lowest tops. DFT tried 2 of the lowest paths, and a lower one may exist. Moves between sites and conformers are taken to be faster than the step. One calculator jumped between all these structures, which is the likely cause of any warning on its trajectory's energy.", "known_errors": ["Against 15 barriers of small molecules on Ru, Rh, Ir and NiAl, derived from measurements (three are those of functionals that match molecular beams, one of them RPBE), the mean absolute error was 0.41 eV (46% of the mean size) in rev-vdW-DF2, 0.50 (55%) in r²SCAN+rVV10, 0.35 (39%) in optB88-vdW and 0.16 (18%) in RPBE. On average rev-vdW-DF2 put the 7 from the gas 0.56 eV (77%) too low, the 5 splittings on the surface 0.29 eV (31%) too low and the 3 recombinations 0.28 eV (22%) too high. In rev-vdW-DF2, 29 differences between them of over 0.2 eV (0.87 on average) were 58% off, and 86% had the right sign. So rev-vdW-DF2 missed our pass mark (0.2 eV and 25%, with differences under 50% off and 85% right in sign). RPBE met it. Trends between faces are barely tested. No measured case had a halogen, a precursor or a large ligand, or was on Mo or a silicide.", "A random 162 steps were searched again on PET-MAD alone, about three times as hard and from another seed. In rev-vdW-DF2 its top was over 0.1 eV lower (about 14% of a typical barrier) in 24, and that much higher in 11. Only 10 of the lower ones were converged saddles that lead to the products, and those were at most 0.5 eV lower.", "As a test of the program alone, VASP made r²SCAN+rVV10 single points on the same structures for 1099 steps of smaller fragments without spin. Its barriers differed from our DFT code's by a mean 0.004 eV (0.6% of their mean size), and by at most 0.03."], "outcome": "The top is a saddle that was converged on DFT's forces, with a negative curvature along its mode. DFT relaxations from its two sides gave the structures before and after it. Those could stop at 0.05 eV/Å, so either may be a shelf and no true minimum.", "top_above_the_reactants_eV": {"rev-vdW-DF2": 0.27, "r²SCAN+rVV10": 0.27, "optB88-vdW": 0.34, "RPBE": 0.39, "range": "0.12 eV, 38% of their mean size (0.07 eV without RPBE)"}, "top_above_the_free_molecule_eV": {"rev-vdW-DF2": -1.43, "r²SCAN+rVV10": -1.7, "optB88-vdW": -1.3, "RPBE": -0.08, "range": "1.62 eV, 144% of their mean size (0.40 eV without RPBE)", "signs": "agree"}, "reaction_energy_eV": {"rev-vdW-DF2": -0.25, "r²SCAN+rVV10": -0.29, "optB88-vdW": -0.19, "RPBE": -0.05, "range": "0.24 eV, 123% of their mean size (0.10 eV without RPBE)", "signs": "agree"}, "rates": {"about": "By transition-state theory, at kT/h over the highest in free energy of the top and the two sides, with no tunnelling, diffusion or count of equivalent paths. Where two fragments meet, a constant is per site, and is to be multiplied by both coverages. The adsorbate's atoms vibrate harmonically on a rigid slab, with imaginary modes and those under 50 cm⁻¹ raised to that, which understates the entropy of what is loosely bound.", "°C": [200, 300, 400], "forward": {"rev-vdW-DF2_zero_point_change_to_the_top_eV": -0.15, "rev-vdW-DF2_prefactor_over_the_top_at_300_°C_per_s": "4.7e+12", "log10_rate_constant_per_s": {"rev-vdW-DF2": [11.3, 11.6, 11.8], "r²SCAN+rVV10": [11.3, 11.6, 11.8], "optB88-vdW": [10.6, 11.0, 11.3], "RPBE": [10.0, 10.5, 10.9], "range": [1.3, 1.1, 0.9], "range_without_RPBE": [0.7, 0.6, 0.5]}}, "backward": {"rev-vdW-DF2_zero_point_change_to_the_top_eV": 0.05, "rev-vdW-DF2_prefactor_over_the_top_at_300_°C_per_s": "6.2e+12", "log10_rate_constant_per_s": {"rev-vdW-DF2": [6.8, 7.8, 8.6], "r²SCAN+rVV10": [6.4, 7.5, 8.3], "optB88-vdW": [6.7, 7.8, 8.5], "RPBE": [7.5, 8.5, 9.1], "range": [1.1, 1.0, 0.8], "range_without_RPBE": [0.4, 0.3, 0.3]}}, "from_the_gas": {"about": "Of an ideal gas that is trapped at every collision, and then either leaves or takes this step, on 15 sites a nm².", "collisions_per_site_and_s_at_10_Pa": [9800.0, 8900.0, 8200.0], "log10_chance_per_collision": {"rev-vdW-DF2": [0.0, 0.0, 0.0], "r²SCAN+rVV10": [0.0, 0.0, 0.0], "optB88-vdW": [0.0, 0.0, 0.0], "RPBE": [-2.9, -3.3, -3.5], "range": [2.9, 3.3, 3.5], "range_without_RPBE": [0.0, 0.0, 0.0]}}}, "in_rev-vdW-DF2": {"apart": {"cyclo[CH2CH2CH2CHCH]*": "C to 2 Mo (×2); H to 1 Mo (×2)", "cyclo[CH2CH2CHCHCH]*": "C to 2 Mo (×2); H to 1 Mo (×2); C to 1 Mo (×2)", "H*": "H to 2 Mo"}, "along_the_path": {"before": {"eV_against_the_top_on_the_structures_mesh": -0.22, "parting_C11–H12_Å": 1.16, "bonded": "C to 2 Mo (×2); C to 1 Mo (×2); H to 1 Mo (×2)"}, "top": {"eV_against_the_top_on_the_structures_mesh": 0.0, "parting_C11–H12_Å": 1.53, "bonded": "C to 2 Mo (×2); C to 1 Mo (×2); H to 1 Mo (×2)"}, "after": {"eV_against_the_top_on_the_structures_mesh": -0.5, "parting_C11–H12_Å": 2.62, "bonded": "C to 2 Mo (×2); C to 1 Mo (×2); H to 1 Mo; H to 2 Mo"}}, "at_the_top": {"bonds_to_the_slab_Å": {"C1–Mo(s)": [2.33, 2.43], "C3–Mo(s)": [2.31, 2.39], "C5–Mo(s)": [2.54], "H6–Mo(s)": [2.07], "C11–Mo(s)": [2.31], "H12–Mo(s)": [1.82]}, "own_bonds_Å": {"C1–C3": 1.51, "C3–C5": 1.54, "C5–H6": 1.16, "C5–C8": 1.54, "C1–C11": 1.48, "C8–C11": 1.53}, "bader_charge_e": -0.92, "bader_charges_e": {"C1": -0.29, "C3": -0.33, "C5": -0.03, "C8": 0.05, "C11": -0.15}, "work_function_eV": {"clean": 4.27, "with_it": 3.67}, "d_band_centre_of_the_bonded_atoms_when_clean_eV": -0.13, "largest_move_of_a_slab_atom_Å": 0.15, "wavenumbers_cm-1": "892i 93 124 168 224 240 306 381 461 642 671 710 749 812 851 882 889 923 975 1009 1042 1052 1148 1182 1206 1243 1259 1283 1291 1396 1463 1641 2336 2774 2960 2972 2982 2994 3012", "structure_Å": "C1 0.00 0.00 1.70; H2 0.74 -0.70 2.09; C3 -1.44 -0.46 1.66; H4 -1.59 -1.46 2.10; C5 -2.27 0.63 2.35; H6 -3.16 1.07 1.74; H7 -2.76 0.24 3.25; C8 -1.33 1.82 2.64; H9 -1.68 2.73 2.10; H10 -1.34 2.07 3.71; C11 0.07 1.39 2.19; H12 0.27 2.55 1.21; H13 0.88 1.61 2.90; Mo(s) -0.62 -0.57 -0.58; Mo(s) 1.09 1.33 0.13; Mo(s) -3.12 -0.18 0.09"}}, "notes": ["No barrier was sought between the gas and its adsorbed state."], "run_times": ["a search for a fragment's poses with the learned potential PET-MAD (97 atoms): 738 s on 16 vCPUs (AMD EPYC).", "a search for a step's saddles with the learned potential PET-MAD (97 atoms): 438 s on 16 vCPUs (AMD EPYC).", "rev-vdW-DF2 search for a saddle and its ends in our DFT code, with the learned potential PET-MAD choosing the steps (97 atoms): 784 s on 16 vCPUs (AMD EPYC).", "rev-vdW-DF2 relaxation of a slab in our DFT code (84 atoms): 71 s on 16 vCPUs (Intel Xeon).", "rev-vdW-DF2 single point on a slab in our DFT code, with a search for lower electronic states, 3 runs (84 to 97 atoms): 73 to 812 s each on 16 vCPUs (AMD EPYC, Intel Xeon).", "r²SCAN+rVV10 single point on a slab in our DFT code, with a search for lower electronic states, 2 runs (84 to 97 atoms): 220 to 243 s each on 16 vCPUs (AMD EPYC).", "optB88-vdW single point on a slab in our DFT code, with a search for lower electronic states, 2 runs (84 to 97 atoms): 70 to 178 s each on 16 vCPUs (AMD EPYC).", "RPBE single point on a slab in our DFT code, with a search for lower electronic states, 2 runs (84 to 97 atoms): 80 to 109 s each on 16 vCPUs (AMD EPYC).", "searches for saddles and their ends with a learned potential, and not DFT (97 atoms): 23 s on one shared H100.", "rev-vdW-DF2 force constants of an adsorbate by finite differences in our DFT code, 3 runs (97 atoms): 824 to 2,582 s each on 16 vCPUs (Intel Xeon)."]}